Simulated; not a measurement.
{"formula": "Y4Al2P", "space_group": "C2/m", "property": "orbital make-up of the electronic states", "method": {"name": "r²SCAN, with Löwdin's projections of the states", "program": "our DFT code", "known_error": "In our tests on 61 crystals, our DFT code and VASP agreed within 0.05 eV on a centre and 1 point on a share nine times in ten, but another choice of orbitals often changes a share by 10 to 60% of itself, and typically moves a centre by 0.1 eV, or by 0.3 for an early metal's d and 0.7 for a metal's p."}, "notes": ["Our DFT code projects the states on free atoms' orbitals, made orthogonal by Löwdin's method, and our own script averages over energy, so counts and shares are approximate.", "A shell's centre is the mean energy of the middle 80% of its filled states, over all its element's atoms, and its marks are the means around their 10% and 90% points. Its count includes its share of the bonds, so a formally empty shell has one too.", "Energies are from the Fermi level, and states are counted down to −17 eV. A shell may have gaps between its marks, so its centre is a mean and needn't be a level. Weight in a distant band can pull a mark far out, and the centre too.", "Densities of states are of both spins, and are converged to about 5%, except beside narrow peaks and in dips. Those at the Fermi level are averaged over about 0.1 eV, so beside a steep edge they take in its tail.", "The rest of the states lies in shells that aren't named, such as most elements' outer s, or in no orbital, as between the atoms. Most metals' empty p shells aren't projected on, so their neighbours' counts and shares take in part of that weight.", "The d shell of Y is wide enough to take in part of the neighbours' states, so its weight in the filled states and at the Fermi level can be too high."], "caution": "The crystal's structure or ground state is in some doubt; see the notes after the results.", "structure": {"cell": {"a": 12.103, "b": 4.152, "c": 8.711, "beta": 123.58}, "sites": [["Y", "4i", 0.0884, 0, 0.3667], ["Y", "4i", 0.3261, 0, 0.9178], ["Al", "4i", 0.3786, 0, 0.3431], ["P", "2a", 0, 0, 0]], "relaxed_in": "r²SCAN", "starting_structure": "a calculated one from the Alexandria database"}, "values": {"filled_shells": {"Y 4d": {"electrons_per_atom": 2.0, "centre_eV": -1.76, "lower_mark_eV": -5.2, "upper_mark_eV": -0.3}, "Al 3p": {"electrons_per_atom": 2.5, "centre_eV": -1.58, "lower_mark_eV": -4.2, "upper_mark_eV": -0.5}, "P 3p": {"electrons_per_atom": 3.9, "centre_eV": -3.17, "lower_mark_eV": -4.1, "upper_mark_eV": -1.8}}, "states_at_the_fermi_level_per_eV_per_atom": 0.66, "mean_states_per_eV_per_atom_in_ranges_from_the_fermi_level": {"−1.5 to 0 eV": 0.8, "−0.3 to 0 eV": 0.55, "0 to 0.3 eV": 0.77, "0 to 1.5 eV": 0.67}, "shares_at_the_fermi_level_percent": {"Y 4d": 75, "Al 3p": 16, "P 3p": 1, "the rest": 8}, "states_at_the_fermi_level_per_eV_per_atom_of_its_element": {"Y 4d": 0.87, "Al 3p": 0.36, "P 3p": 0.069}}, "ground_state": {"method": "r²SCAN", "program": "our DFT code", "energy_above_hull_meV_per_atom": 66, "magnetic_order": "ferromagnetic", "kind_of_order_is_decided_in_this_method": false}, "notes_on_the_results": {"notes": ["Within 1.5 eV of the Fermi level the density of states, per eV and atom and averaged over about 0.1 eV, is highest (0.98) at −1.05 eV. It stays above half of that from −1.58 to +1.28 eV, which reaches beyond those 1.5 eV. Within 1.5 eV of the Fermi level it is lowest (0.46) at +1.40 eV.", "The remaining notes are on the crystal's structure and ground state.", "The magnetic order is undecided, since a rougher run with opposed spins, which are slight within the atomic spheres, ended near or below parallel spins and wasn't followed up. DFT often gives a metal weak moments that the real one lacks, so this one's may not be real."]}, "run_times": {"this_property": ["Our DFT code, r²SCAN single point with density of states, 2 runs (7 atoms, 10×10×10 k-mesh, 18×18×18 k-mesh for the density of states, spin-polarised): 3.7 to 5.0 min each on 16 vCPUs (Intel Xeon)."]}}